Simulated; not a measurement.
{"formula": "Ta4CrRu3", "space_group": "P4/mmm", "property": "relaxed structure and formation energy", "method": {"name": "r²SCAN", "program": "our DFT code", "known_error": "On alloys and other crystals with few anions or none in our tests, it missed measured formation enthalpies by 0.05 eV per atom and volumes by 1.5% on average. Its competing phases and elements may have used any of our builds. Put on one zero, their energies agreed within 0.13 meV per atom in nine of ten, but about one magnetic run in fifty ended in another state."}, "notes": ["A learned potential took the relaxation's first steps, and DFT finished it. No distortion of lower symmetry was looked for, except any that an order of spins or orbitals brings, so the crystal may be unstable against one.", "The values with spin–orbit coupling rest on a further run, with no atom moved and the spins started along c. All the others leave it out. In our tests on six compounds, our DFT code and VASP differed by 0.01 eV per atom on average in the coupling's effect on the formation energy.", "The hull is built from a list of measured and predicted phases of these elements, in the same method. Most of those were relaxed by a learned potential and then loosely by DFT, which in a few left the potential's cell as it was.", "In our tests the cohesive energies of 22 transition metals missed by 0.4 eV per atom on average, and a compound carries its elements' errors in proportion.", "The states at the Fermi level are averaged over about 0.1 eV.", "A label such as Ta1 counts that element's sites, in the structure's order.", "The formation energy is relative to bcc Ta, antiferromagnetic bcc Cr and hcp Ru.", "Our list of phases has no other structure of this formula, so none was compared.", "r²SCAN puts the magnetic metals Cr, Fe and Co too low in energy beside many of their compounds, so one that has been made can seem unstable, most of all where that element is among its competing phases. In our tests, the formation energies of CoSb, Co₂P, Zr₂Co, HfCo₂, FeGe, FeSi and Cr₃Si lay about 0.1 to 0.2 eV per atom above measured ones, but those of Pt's alloys with Cr or Fe (CrPt₃, FePt, FePt₃ and Fe₃Pt) lay about as far below.", "The magnetic orders were compared without spin–orbit coupling, which is strong on Ru, and can change which is lowest."], "caution": "Some of these results are doubtful; see the notes after them.", "values": {"formation_energy_eV_per_atom": -0.312, "energy_above_hull_meV_per_atom": 47, "cohesive_energy_eV_per_atom": 7.09, "band_gap_eV": 0.0, "states_at_fermi_level_per_eV_per_atom": 0.73, "unenhanced_sommerfeld_coefficient_mJ_per_K2_per_mol_of_atoms": 1.71, "density_g_per_cm3": 14.51, "volume_Å3_per_atom": 15.43, "magnetic_order": "ferromagnetic", "kind_of_order_is_decided_in_this_method": false, "net_moment_μB_per_formula_unit": 0.51, "formation_energy_with_spin_orbit_eV_per_atom": -0.323, "band_gap_with_spin_orbit_eV": 0.0, "states_at_fermi_level_with_spin_orbit_per_eV_per_atom": 0.73, "dimensions_of_bonding": 3, "is_polar": false, "nearest_neighbours_Å": {"Ta–Cr": 2.66, "Ta–Ru": 2.71}, "neighbours": {"Ta1": "4 Cr at 2.66 Å, 4 Ru at 2.77 Å and 6 Ta (1 at 2.95, 4 at 3.13 and 1 at 3.24 Å)", "Ta2": "8 Ru (4 at 2.71 and 4 at 2.73 Å) and 6 Ta (4 at 3.13, 1 at 3.19 and 1 at 3.24 Å)", "Cr": "8 Ta at 2.66 Å, 4 Cr at 3.13 Å and 2 Ru at 3.14 Å", "Ru1": "8 Ta at 2.73 Å and 6 Ru (4 at 3.13 and 2 at 3.16 Å)", "Ru2": "8 Ta (4 at 2.71 and 4 at 2.77 Å), 5 Ru (4 at 3.13 and 1 at 3.16 Å) and 1 Cr at 3.14 Å"}, "lowest_mixture_of_other_formulas": [{"formula": "TaRu", "space_group": "P2/m", "share_of_atoms": 0.5, "formation_energy_eV_per_atom": -0.429, "structure_is_from": "our own calculations"}, {"formula": "Ta2CrRu", "space_group": "P4/mmm", "share_of_atoms": 0.5, "formation_energy_eV_per_atom": -0.288, "structure_is_from": "OQMD"}], "energy_above_that_mixture_meV_per_atom": 47}, "structure": {"cell": {"a": 3.129, "c": 12.614}, "sites": [["Ta", "2g", 0, 0, 0.1171], ["Ta", "2g", 0, 0, 0.3736], ["Cr", "1c", 0.5, 0.5, 0], ["Ru", "1d", 0.5, 0.5, 0.5], ["Ru", "2h", 0.5, 0.5, 0.2492]], "relaxed_in": "r²SCAN", "before_relaxation": {"source": "a calculated one from the Alexandria database", "space_group": "P4/mmm", "cell": {"a": 3.106, "c": 13.022}, "sites": [["Ta", "2g", 0, 0, 0.1154], ["Ta", "2g", 0, 0, 0.3715], ["Cr", "1c", 0.5, 0.5, 0], ["Ru", "1d", 0.5, 0.5, 0.5], ["Ru", "2h", 0.5, 0.5, 0.2444]]}}, "notes_on_the_results": {"notes": ["Another state ties with parallel spins, which are shown by convention.", "The magnetic order is undecided, since the lowest states are too close to rank with confidence. DFT often gives a metal weak moments that the real one lacks, so this one's may not be real."]}, "run_times": {"relaxation_and_ground_state": ["The learned potential PET-OMat, first guess at the structure, which DFT may not use (8 atoms): 14 s on 4 vCPUs (AMD EPYC).", "Our DFT code, r²SCAN single point, 12 runs: from 10 s (8 atoms, 392 k-points, light settings) to 58 s (16 atoms, 144 k-points, spin-polarised, light settings) on 4 vCPUs (AMD EPYC), summing to 5.2 min.", "Our DFT code, r²SCAN single point, 9 runs (spin-polarised): from 15 s (16 atoms, 196 k-points, light settings) to 73 s (32 atoms, 196 k-points) on 16 vCPUs (AMD EPYC), summing to 4.5 min.", "Our DFT code, r²SCAN relaxation (8 atoms, 288 k-points, spin-polarised, 6 steps): 16 s on 16 vCPUs (AMD EPYC).", "Our DFT code, r²SCAN single point, 2 runs (spin-polarised, light settings): 34 s (16 atoms, 196 k-points) and 2.2 min (32 atoms, 128 k-points) on 16 vCPUs (AMD EPYC).", "Our DFT code, r²SCAN single point with band energies (8 atoms, 784 k-points, bands at 198 k-points, spin-polarised): 22 s on 16 vCPUs (AMD EPYC).", "Our DFT code, r²SCAN single point with density of states (8 atoms, 243 k-points, 1,944-point k-mesh for the density of states, spin-polarised): 18 s on 16 vCPUs (AMD EPYC).", "Our DFT code, r²SCAN+SOC single point with density of states (8 atoms, 243 k-points, 1,944-point k-mesh for the density of states): 48 s on 16 vCPUs (AMD EPYC).", "Together these used 2.8 vCPU-hours."]}}